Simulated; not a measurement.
{"formula": "BaWO4", "space_group": "I4_1/a", "property": "core-level shift in X-ray photoemission", "of": {"line": "Ba 3d", "reference": "barium, in space group 229"}, "method": {"name": "r²SCAN without spin–orbit coupling, with a core electron taken out of one atom in a supercell of 72 atoms, and the valence electrons relaxed (ΔSCF). Our own script subtracts the reference crystal's result", "program": "VASP 6.6.1, with our DFT code and pydefect 0.10.1 for a charged supercell's images", "known_error": "In our tests on 16 lines of oxides with a gap, 11 shifts were 0.4 to 1.5 eV above the measured ones, by 1.1 on average, and the others, which were Ti's and those of the narrow-gap Bi₂O₂Se, were up to 0.8 below them."}, "notes": ["The hole leaves the supercell charged. The screening part includes a correction of +0.59 eV for its periodic images, with the electrons' permittivity of 3.3 that our DFT code gives in r²SCAN.", "Counted from the valence band's top, as the known error's measurements of such crystals are too, a shift tells as much of that top as of the atom's charge. Counted from the Fermi level, as most spectra are, the line would lie higher by up to that top's real distance from the conduction band. The top is r²SCAN's, whose error differs between kinds of state, so a small shift between two crystals with unlike tops may be the functional's.", "A positive shift is a higher binding energy than the reference's. The initial-state part is from the level's depth in the ground state, and the screening part is positive where the hole is screened less well than in the reference. Satellites, vibrations and surfaces are left out.", "The level's depth is from the crystal's own cell, and the screening part from two runs of the supercell with the same settings, with the hole and without. There the hole's atom is a species of its own, and the others may have softer PAW files.", "The reference was calculated at its measured structure.", "The remaining notes are on the crystal's structure and ground state.", "In a wide-gap oxide of Ti, V, Nb, Ta, Mo or W, the gap in r²SCAN is typically 0 to 15% below the measured edge of absorption, by our tests."], "values": {"binding_energy_from_the_valence_band_top_eV": 777.48, "binding_energy_shift_eV": -3.02, "initial_state_part_eV": -5.25, "screening_part_eV": 2.23, "counted_from": "the valence band's top", "reference_counted_from": "the Fermi level"}, "structure": {"origin_choice": 2, "cell": {"a": 5.644, "c": 12.683}, "sites": [["Ba", "4a", 0, 0.25, 0.125], ["W", "4b", 0, 0.25, 0.625], ["O", "16f", 0.125, 0.0197, 0.7036]], "relaxed_in": "r²SCAN", "starting_structure": "a calculated one from the Materials Project"}, "ground_state": {"method": "r²SCAN", "program": "our DFT code", "energy_above_hull_meV_per_atom": 0, "magnetic_order": "none"}, "notes_on_the_results": {"notes": ["The remaining notes are on the crystal's structure and ground state.", "The crystal's relaxation began in space group C2/c with 12 atoms in the primitive cell, and ended within 0.03 Å of the higher symmetry of space group I4_1/a."]}, "run_times": {"this_property": ["Our DFT code, r²SCAN DFPT permittivity and Born charges with their ground state (12 atoms, 45 k-points, 45-point k-mesh for the density and further k-points of its own for the field's response): 12 s on 16 vCPUs (AMD EPYC).", "pydefect, image-charge correction: 3 s on 4 vCPUs (AMD EPYC).", "Its runs, timed or not, include those on its reference."]}}